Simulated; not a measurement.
{"formula": "WNi9Al2", "space_group": "P4/mmm", "property": "orbital make-up of the electronic states", "method": {"name": "r²SCAN, with Löwdin's projections of the states", "program": "our DFT code", "known_error": "In our tests on 61 crystals, our DFT code and VASP agreed within 0.05 eV on a centre and 1 point on a share nine times in ten, but another choice of orbitals often changes a share by 10 to 60% of itself, and typically moves a centre by 0.1 eV, or by 0.3 for an early metal's d and 0.7 for a metal's p."}, "notes": ["Our DFT code projects the states on free atoms' orbitals, made orthogonal by Löwdin's method, and our own script averages over energy, so counts and shares are approximate.", "A shell's centre is the mean energy of the middle 80% of its filled states, over all its element's atoms, and its marks are the means around their 10% and 90% points. Its count includes its share of the bonds, so a formally empty shell has one too.", "Energies are from the Fermi level, and states are counted down to −12 eV, or −17 for W 5d and Al 3p. A shell may have gaps between its marks, so its centre is a mean and needn't be a level. Weight in a distant band can pull a mark far out, and the centre too.", "Densities of states are of both spins, and are converged to about 5%, except beside narrow peaks and in dips. Those at the Fermi level are averaged over about 0.1 eV, so beside a steep edge they take in its tail.", "The rest of the states lies in shells that aren't named, such as most elements' outer s, or in no orbital, as between the atoms. Most metals' empty p shells aren't projected on, so their neighbours' counts and shares take in part of that weight.", "These states are calculated without spin–orbit coupling, which would split W 5d."], "values": {"filled_shells": {"W 5d": {"electrons_per_atom": 5.0, "centre_eV": -4.22, "lower_mark_eV": -6.0, "upper_mark_eV": -1.6}, "Ni 3d": {"electrons_per_atom": 8.9, "centre_eV": -2.27, "lower_mark_eV": -4.2, "upper_mark_eV": -0.8}, "Al 3p": {"electrons_per_atom": 2.4, "centre_eV": -4.4, "lower_mark_eV": -7.5, "upper_mark_eV": -1.8}}, "states_at_the_fermi_level_per_eV_per_atom": 0.24, "mean_states_per_eV_per_atom_in_ranges_from_the_fermi_level": {"−1.5 to 0 eV": 1.44, "−0.3 to 0 eV": 0.43, "0 to 0.3 eV": 0.46, "0 to 1.5 eV": 0.65}, "shares_at_the_fermi_level_percent": {"Ni 3d": 70, "W 5d": 13, "Al 3p": 9, "the rest": 8}, "states_at_the_fermi_level_per_eV_per_atom_of_its_element": {"W 5d": 0.38, "Ni 3d": 0.22, "Al 3p": 0.12}}, "structure": {"cell": {"a": 3.561, "c": 10.563}, "sites": [["W", "1a", 0, 0, 0], ["Ni", "1c", 0.5, 0.5, 0], ["Ni", "2e", 0, 0.5, 0.5], ["Ni", "2h", 0.5, 0.5, 0.3341], ["Ni", "4i", 0, 0.5, 0.1668], ["Al", "2g", 0, 0, 0.3399]], "relaxed_in": "r²SCAN", "starting_structure": "a calculated one, made by putting other elements into a structure from the Materials Project or the Crystallography Open Database and relaxing it with the learned potential PET-OMat"}, "ground_state": {"method": "r²SCAN", "program": "our DFT code", "energy_above_hull_meV_per_atom": 0, "magnetic_order": "none"}, "notes_on_the_results": {"notes": ["Within 1.5 eV of the Fermi level the density of states, per eV and atom and averaged over about 0.1 eV, is highest (2.58) at −1.25 eV. Within 1.5 eV of the Fermi level it is lowest (0.24) at the Fermi level."]}, "run_times": {"this_property": ["Our DFT code, r²SCAN single point with density of states (12 atoms, 400 k-points, 2,268-point k-mesh for the density of states): 24 s on 16 vCPUs (AMD EPYC)."]}}